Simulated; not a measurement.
{"formula": "TlAmS2", "space_group": "R-3m", "property": "Bader charges", "method": {"name": "r²SCAN+rVV10, with Bader's analysis of the density", "program": "our DFT code", "known_error": "In our tests on over 100 crystals, our DFT code's and VASP's mean charges of an element differed by 0.01 e in the median, and by about 0.3 e at most, in perchlorates, where our DFT code's match a calculation with all the electrons."}, "notes": ["A Bader charge is not an oxidation state: in a salt it's usually smaller, and in an alloy it also counts how the atoms share the space.", "Our own script averages the atoms' charges, and gives any maximum of the density on a bond between two like atoms of a non-metal or metalloid to those atoms.", "Electrons between the atoms, as in an electride, count as an atom's unless the density has a maximum there.", "The values leave out spin–orbit coupling.", "The remaining notes are on the crystal's structure and ground state.", "Nearly all the compounds of Am from which the hull is built are copies of like elements' compounds, so a missing competing phase is likelier than usual.", "A partly filled 5f shell has several states in r²SCAN, and a calculation can end in one that is up to 0.1 eV per atom above the lowest, with another gap and another ranking of the magnetic orders. In our tests against measurement, r²SCAN bound trivalent americium too weakly, by about 0.8 eV for each Am atom, and tetravalent by 0.4. So it can make americium divalent where it really isn't.", "The ground state's moments on americium are the spins alone, without the orbital moments that spin–orbit coupling brings. In trivalent americium, the usual kind, the orbital moment cancels the spin, so americium may really have no moment.", "r²SCAN puts the filled 5f levels of americium too high and the empty ones too low, which can close a gap.", "r²SCAN+rVV10 can give a metal moments that are too large, or that the real one lacks, and can choose the wrong order."], "caution": "The crystal's structure or ground state is in some doubt; see the notes after the results.", "values": {"mean_charges_e": {"Tl": 0.59, "Am": 1.72, "S": -1.15}, "mean_basin_volumes_Å3": {"Tl": 30.1, "Am": 20.2, "S": 28.2}}, "structure": {"cell": {"a": 4.113, "c": 21.836}, "sites": [["Tl", "3a", 0, 0, 0], ["Am", "3b", 0, 0, 0.5], ["S", "6c", 0, 0, 0.2336]], "relaxed_in": "r²SCAN+rVV10", "starting_structure": "a guess, made by putting other elements into another crystal's structure, with its cell estimated from like compounds, by learned potentials and a fit to DFT's volumes"}, "ground_state": {"method": "r²SCAN+rVV10", "program": "our DFT code", "energy_above_hull_meV_per_atom": 0, "magnetic_order": "antiferromagnetic", "kind_of_order_is_decided_in_this_method": false}, "notes_on_the_results": {"notes": ["The remaining notes are on the crystal's structure and ground state.", "The magnetic order is undecided, since the lowest states are too close to rank with confidence."]}, "run_times": {"this_property": ["Our DFT code, r²SCAN+rVV10 single point with Bader charges (8 atoms, 1,024 k-points, spin-polarised): 59 s on 16 vCPUs (Intel Xeon)."]}}